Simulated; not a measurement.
{"formula": "Cd0.75Pd0.25Se", "space_group": "P6_3mc", "property": "random alloy", "of": {"alloy": "Cd1-xPdxSe", "x": 0.25}, "method": {"name": "r²SCAN+rVV10 on a special quasirandom cell of 64 atoms, at 0 K and without the entropy of mixing", "program": "The DFT code, and icet 4.0 for the arrangement", "known_error": "We have no test on such alloys, and in our tests on eight alloys of two metals, the mixing energy missed the measured or fitted one by 17 meV per atom on average, and by 48 in Cu–Au."}, "notes": ["The distances are means over each shared site's 4 nearest atoms in the structure that is given, and leave out any bond that the cell has formed since."], "caution": "Some of these results are doubtful; see the notes after them.", "values": {"mixing_energy_meV_per_atom": 78.0, "interaction_parameter_eV_per_shared_site": 0.832, "formation_energy_eV_per_atom": -0.487, "net_spin_moment_μB_per_atom": 0.0, "density_g_per_cm3": 6.11, "volume_Å3_per_atom": 25.82, "volume_above_vegards_law_percent": -2.4, "mean_lengths_of_the_given_structures_bonds_Å": {"Cd–Se": 2.65, "Pd–Se": 2.5}}, "structure": {"cell": {"a": 4.189, "c": 6.838}, "sites": [[{"Cd": 0.75, "Pd": 0.25}, "2b", "1/3", "2/3", 0], ["Se", "2b", "1/3", "2/3", 0.373]], "relaxed_in": "r²SCAN+rVV10", "starting_structure": "one between the relaxed CdSe and PdSe, both begun in the structure of CdSe, which is a measured one from the Crystallography Open Database"}, "ground_state": {"method": "r²SCAN+rVV10", "program": "dft", "energy_above_hull_meV_per_atom": 152}, "notes_on_the_results": {"notes": ["The cell didn't keep the structure that is given, since its atoms moved up to 1.1 Å from their sites and it was strained by 6%, so its values are those of a distorted form.", "The cell has no gap in r²SCAN+rVV10, so HSE06 wasn't run.", "PdSe keeps this space group, but differs much from CdSe in its atoms' places or its cell's shape, and the mixing energy and Vegard's law are taken from that form.", "By a learned potential, PdSe would distort in this structure and gain 72 meV per atom. Its energy and volume leave that out, while the alloy's cell was free to distort, so the mixing energy may be too low, and the departure from Vegard's law may be the distortion's.", "Among measured and predicted phases the hull is of CdSe (P6_3mc) and PdSe (P4_2/m), and lies 74 meV per atom below those end members.", "The mixing energy takes the end members on the cell's own k-points, and would be 77.9 meV per atom with them on their usual meshes. In our tests on small cells of metals, the k-points left errors of up to 4 meV per atom in the mixing energy.", "Neither end member was found to have moments, and the cell was started with parallel spins on Pd. Another cell, which was started without spin, gave a mixing energy of 78.0 meV per atom, at x = 0.25. No other start was tried, so a lower state may exist.", "The cell ended with next to no moment.", "Two Pd atoms in the cell lie only 2.81 Å apart, against 3.70 for the nearest two of Cd, so its values may be those of bonded pairs.", "The structure is the supercell's average, in CdSe's symmetry, and the atoms lie up to 1.10 Å from its sites. A learned potential took the relaxation's first steps, and DFT finished it.", "The formation energy is relative to hcp Cd, fcc Pd (ferromagnetic in r²SCAN+rVV10, unlike the real metal; the moments lower that metal by about 10 meV per Pd atom) and trigonal Se."]}, "run_times": {"this_property": ["r²SCAN+rVV10 single point, 2 runs (4 atoms): 6 s (486 k-points) and 10 s (108 k-points, spin-polarised) on 4 vCPUs (AMD EPYC).", "r²SCAN+rVV10 relaxation (4 atoms, 108 k-points, 5 steps): 6 s on 4 vCPUs (AMD EPYC 9R45).", "r²SCAN+rVV10 single point with band energies, 2 runs (4 atoms, 108 k-points): 7 s (bands at 3 k-points) and 12 s (bands at 64 k-points) on 4 vCPUs (Intel Xeon).", "The learned potential PET-MAD, first guess at the structure, which DFT may not use (4 atoms): 11 s on 4 vCPUs (AMD EPYC).", "r²SCAN+rVV10 single point, 11 runs: from 9 s (4 atoms, 600 k-points, light settings) to 44 s (4 atoms, 1,024 k-points) on 4 vCPUs (Intel Xeon), summing to 3.1 min.", "r²SCAN+rVV10 single point, 5 runs: from 4 s (8 atoms, 250 k-points, spin-polarised, light settings) to 38 min (64 atoms, 4×4×4 k-mesh, spin-polarised) on 16 vCPUs, summing to 51 min.", "r²SCAN+rVV10 relaxation, 6 runs: from 6 s (4 atoms, 600 k-points, spin-polarised, 7 steps) to 34 min (64 atoms, 3×3×3 k-mesh, spin-polarised, 8 steps) on 16 vCPUs, summing to 60 min.", "r²SCAN+rVV10 relaxation, 3 runs (4 atoms): from 8 s (256 k-points, 3 steps) to 45 s (196 k-points, spin-polarised, 11 steps) on 4 vCPUs (Intel Xeon), summing to 83 s.", "r²SCAN+rVV10 single point with band energies (4 atoms, 726 k-points, bands at 199 k-points): 25 s on 4 vCPUs (Intel Xeon).", "r²SCAN+rVV10 single point with band energies, 3 runs (64 atoms, 3×3×3 k-mesh): from 2.9 min (bands at 45 k-points) to 6.9 min (bands at 124 k-points) on 16 vCPUs (AMD EPYC), summing to 13 min.", "The learned potential PET-OMat, relaxations of the shaken end members, with the choice of their supercell (64 atoms): 96 s on 4 vCPUs (AMD EPYC).", "icet and the learned potential PET-OMat, search for a special quasirandom structure, and its relaxation to start DFT from (64 atoms): 56 s on 4 vCPUs (AMD EPYC).", "r²SCAN+rVV10 relaxation, unconverged, 7 runs (64 atoms, 3×3×3 k-mesh): from 4.2 min (6 steps) to 44 min (spin-polarised, 6 steps) on 16 vCPUs, summing to 2.0 h.", "Together these used 66 vCPU-hours.", "Its runs, timed or not, include those on its pure end members."]}}